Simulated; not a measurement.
{"formula": "Ba7Bi4O", "space_group": "C2/m", "property": "Seebeck coefficient against doping and temperature", "of": {"carriers": "electrons"}, "method": {"name": "Boltzmann equation at a constant relaxation time, on HSE06's bands with spin–orbit coupling, as our own script fitted them to its levels and r²SCAN's", "program": "The DFT code and BoltzTraP2 26.3.1", "known_error": "In our tests on 16 doped crystals with gaps under 1 eV in r²SCAN, it missed 66 measured coefficients by 20 μV/K in the median, and nine in ten by under 70. Our checks add no k-points between the lines that a note describes, so a value can occasionally be off by several times what they show, above all where many bands cross near an edge, as in a supercell."}, "notes": ["Each mass is that of one parabolic band with as many electrons and the same conductivity or Seebeck coefficient. Those are of the electrons alone, and count the undoped crystal's own among them.", "The values without an axis are for grains of all orientations side by side. In so low a symmetry the axes are the conductivity's principal ones, which are found anew at each doping and temperature.", "While one sign of carrier conducts, the coefficient depends on how the relaxation time changes with energy, and not on its length. The second set of values has scattering in proportion to the density of states, which in doped crystals missed measurements by more, nearly always falling short, and sometimes had the wrong sign.", "The highest power factor is sought among the dopings of 10¹⁷ to 10²¹ per cm³ that give the coefficient the carriers' own sign, and leave the Fermi level within 0.5 eV of the gap.", "Doping only moves the Fermi level in the static crystal's bands, which is crude at 10²¹ per cm³. Phonon drag and polarons are left out, and whether the crystal can be so doped or so heated isn't calculated.", "The remaining notes are on the crystal's structure and ground state.", "Without spin–orbit coupling, the gap in r²SCAN+rVV10 of a compound of Pb, Bi or Po can be far wider than the real one, as it is in PbTe and Bi₂Te₃.", "With spin–orbit coupling a gap in r²SCAN+rVV10 is usually too narrow, so it needn't be nearer the real one than the gap without."], "caution": "Some of these results are doubtful; see the notes after them.", "values": {"net_doping_per_cm3": [1e+18, 1e+19, 1e+20, 1e+21], "seebeck_coefficient_microvolt_per_K": {"300 K": [-423, -259, -156, -44], "600 K": [-616, -421, -241, -79], "900 K": [-636, -481, -288, -107]}, "seebeck_coefficient_with_scattering_by_density_of_states_microvolt_per_K": {"300 K": [-290, -106, 40, -22], "600 K": [-446, -250, -69, -14], "900 K": [-517, -333, -143, -28]}, "seebeck_coefficient_by_axis_microvolt_per_K": {"best conducting": {"300 K": [-444, -289, -176, -43], "600 K": [-633, -437, -250, -73], "900 K": [-656, -482, -287, -94]}, "second": {"300 K": [-422, -246, -136, -53], "600 K": [-598, -403, -227, -83], "900 K": [-606, -481, -292, -132]}, "third": {"300 K": [-399, -233, -139, -37], "600 K": [-604, -410, -236, -88], "900 K": [-627, -477, -286, -107]}}, "conductivity_over_relaxation_time_1e18_per_ohm_m_s": {"300 K": [0.067, 0.57, 3.6, 21], "600 K": [0.031, 0.3, 2.7, 18], "900 K": [0.025, 0.22, 2.1, 15]}, "conductivity_over_relaxation_time_by_axis_1e18_per_ohm_m_s": {"best conducting": {"300 K": [0.077, 0.68, 5.3, 33], "600 K": [0.044, 0.43, 4.0, 28], "900 K": [0.037, 0.33, 3.1, 23]}, "second": {"300 K": [0.063, 0.53, 3.0, 15], "600 K": [0.025, 0.24, 2.1, 13], "900 K": [0.02, 0.17, 1.6, 12]}, "third": {"300 K": [0.06, 0.5, 2.7, 14], "600 K": [0.024, 0.23, 2.0, 12], "900 K": [0.019, 0.16, 1.5, 11]}}, "undoped_seebeck_coefficient_microvolt_per_K": {"600 K": -697, "900 K": -510}, "undoped_seebeck_coefficient_with_scattering_by_density_of_states_microvolt_per_K": {"600 K": -879, "900 K": -582}, "undoped_seebeck_coefficient_by_axis_microvolt_per_K": {"best conducting": {"600 K": -910, "900 K": -646}, "second": {"600 K": -431, "900 K": -337}, "third": {"600 K": -666, "900 K": -472}}, "undoped_conductivity_over_relaxation_time_1e18_per_ohm_m_s": {"600 K": 0.00018, "900 K": 0.0099}, "undoped_conductivity_over_relaxation_time_by_axis_1e18_per_ohm_m_s": {"best conducting": {"600 K": 0.00023, "900 K": 0.013}, "second": {"600 K": 0.00017, "900 K": 0.0089}, "third": {"600 K": 0.00014, "900 K": 0.0075}}, "undoped_carriers_of_each_sign_per_cm3": {"600 K": 4800000000000000.0, "900 K": 3.8e+17}, "fermi_level_above_the_conduction_band_bottom_eV": {"300 K": [-0.05, 0.02, 0.09, 0.22], "600 K": [-0.21, -0.09, 0.04, 0.21], "900 K": [-0.39, -0.22, -0.04, 0.19]}, "conductivity_mass_in_electron_masses": {"300 K": [0.42, 0.49, 0.78, 1.4], "600 K": [0.91, 0.93, 1.0, 1.6], "900 K": [1.3, 1.3, 1.4, 1.8]}, "seebeck_mass_in_electron_masses": {"300 K": [0.58, 0.73, 1.4, 1.5], "600 K": [1.3, 1.3, 1.5, 1.4], "900 K": [1.4, 1.4, 1.4, 1.3]}, "highest_power_factor_over_relaxation_time_1e10_W_per_m_K2_s": {"300 K": 9.7, "600 K": 19, "900 K": 23}, "doping_at_that_power_factor_per_cm3": {"300 K": 2e+20, "600 K": 3e+20, "900 K": 4e+20}, "seebeck_coefficient_at_that_power_factor_microvolt_per_K": {"300 K": -121, "600 K": -165, "900 K": -181}, "gap_of_these_bands_eV": 1.09}, "structure": {"cell": {"a": 18.306, "b": 5.809, "c": 12.492, "beta": 127.83}, "sites": [["Ba", "2a", 0, 0, 0], ["Ba", "4i", 0.1411, 0, 0.5367], ["Ba", "4i", 0.2907, 0, 0.1395], ["Ba", "4i", 0.4318, 0, 0.7636], ["Bi", "4i", 0.0806, 0, 0.7864], ["Bi", "4i", 0.2215, 0, 0.3361], ["O", "2b", 0, 0.5, 0]], "relaxed_in": "r²SCAN+rVV10", "starting_structure": "a calculated one from the Alexandria database"}, "ground_state": {"method": "r²SCAN+rVV10", "program": "dft", "energy_above_hull_meV_per_atom": 110, "magnetic_order": "none"}, "notes_on_the_results": {"notes": ["The bands are r²SCAN's, corrected by a fit to HSE06's own levels at 48 k-points. Near the edges the fit misses a point that is left out of it by about 6 meV, on average.", "The bands have a gap of 1.09 eV, against a gap of 0.96 eV in r²SCAN with spin–orbit coupling.", "Within 0.3 eV of their bottom, the conduction bands have minima at Γ (one valley) and at a point near k = (0.99, 0.18, 0) (2 valleys, 0.08 eV higher). Here k is in the reciprocal axes of the conventional cell. Valleys with a barrier of under 15 meV between them count as one. Where two bands cross, the interpolation can make the crossing look like a valley.", "The sums count the calculated bands' states within 1.2 eV of the band edges, with BoltzTraP2's limit on the Fermi function's argument (fd._FD_XMAX) set to 60. For the second set, our script finds the mean squared velocity at each energy in bins of 0.005 meV, on up to eight randomly shifted k-meshes.", "BoltzTraP2 interpolated the bands from 555 k-points that symmetry leaves distinct, and misses further points near the edges by about 1 meV. The crystal's lattice planes lie up to 9.9 Å apart, so each k-point near a band edge was put on a line of 12 across the zone, at right angles to those planes. As a check, the sums were repeated with lines of half as many, and with a Fourier series that is smoother from one line to the next, each time with other random shifts. That changes the given tables of Seebeck coefficients and conductivities by 2% or less, with a coefficient's size taken as at least 86 μV/K and at most 500.", "The undoped crystal's own electrons and holes change the coefficient by 10 μV/K or more up to 10¹⁸ per cm³ at 900 K, and the second set's often at heavier doping and lower temperature too. Those values hang on the gap, and on giving electrons and holes the same relaxation time.", "The undoped values hang on the gap, and the coefficient above all on the assumption that electrons and holes have the same relaxation time. At 600 K they hold only for a perfect crystal, since a real one's defects can outnumber so few carriers. At 300 K so few carriers cross the gap that they aren't given."]}, "run_times": {"this_property": ["r²SCAN single point, 2 runs (12 atoms): 13 s (24 k-points) and 30 s (81 k-points) on 4 vCPUs (AMD EPYC).", "r²SCAN single point with band energies (12 atoms, 24 k-points, bands at 66 k-points): 10 s on 16 vCPUs (AMD EPYC).", "r²SCAN single point with band energies (12 atoms, 24 k-points, bands at 23 k-points): 23 s on 4 vCPUs (AMD EPYC).", "r²SCAN+SOC single point with band energies, 8 runs (12 atoms, 24 k-points): from 16 s (bands at 6 k-points) to 1.9 min (bands at 73 k-points) on 16 vCPUs (Intel Xeon), summing to 6.8 min.", "Gaussian-process model of a hybrid's correction to the bands, 4 runs: 2 s each on 4 vCPUs, summing to 8 s.", "HSE06+SOC single point with band energies, 4 runs (12 atoms, 12 k-points, light settings): from 69 s to 2.9 min (both of those: bands at 12 k-points) on 32 vCPUs, summing to 9.1 min.", "r²SCAN+SOC single point with band energies, 4 runs (12 atoms, 24 k-points): from 58 s to 2.6 min (both of those: bands at 98 k-points) on 16 vCPUs (Intel Xeon), summing to 6.6 min.", "BoltzTraP2, band interpolation and Boltzmann transport, 3 runs (12 atoms, 13 bands): from 13 s to 33 s (both of those: 555 irreducible k-points) on 4 vCPUs (AMD EPYC), summing to 76 s.", "BoltzTraP2, band interpolation and search for valleys (12 atoms, 13 bands, 170 irreducible k-points): 6 s on 4 vCPUs (AMD EPYC).", "Together these used 8.7 vCPU-hours."]}}